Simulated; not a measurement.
{"formula": "C10H16O", "space_group": "P2_1", "property": "spin–orbit splittings at the band edges", "method": {"name": "r²SCAN with spin–orbit coupling", "program": "dft", "known_error": "In our tests on 11 semiconductors with no atom heavier than tellurium, r²SCAN's split-off energies were typically 5% under the measured ones (in Carrier and Wei, arXiv:cond-mat/0403409), while its gaps are usually too narrow, and its spin splittings have had only one test against measurement (Sakano et al., arXiv:1205.3005)."}, "notes": ["The bands, and so the gap, were made self-consistent with spin–orbit coupling, with no atom moved.", "Coordinates of k are in the reciprocal axes of the conventional cell.", "The remaining notes are on the crystal's structure and ground state.", "In a crystal of molecules, the gap in r²SCAN+rVV10 was typically 35 to 45% narrower than by G₀W₀ in our tests."], "values": {"r²SCAN_gap_without_the_coupling_eV": 4.14, "r²SCAN_gap_with_the_coupling_eV": 4.14, "valence_top_at": "near k = (0.47, 0.03, −0.49)", "conduction_bottom_at": "zone-boundary point k = (0.5, 0, 0)", "valence_spin_splitting_meV": 0, "valence_spin_splitting_coefficient_α_eV_Å": "under 0.05", "conduction_spin_splitting_meV": 0, "conduction_spin_splitting_coefficient_α_eV_Å": "under 0.05"}, "structure": {"cell": {"a": 5.905, "b": 10.03, "c": 6.99, "beta": 91.87}, "sites": [["C", "2a", 0.0085, 0, 0.1378], ["C", "2a", 0.034, 0.1191, 0.276], ["C", "2a", 0.091, 0.0486, 0.469], ["C", "2a", 0.1229, 0.4946, 0.4391], ["C", "2a", 0.2236, 0.1308, 0.6182], ["C", "2a", 0.2337, 0.9306, 0.4019], ["C", "2a", 0.2436, 0.9395, 0.1858], ["C", "2a", 0.2474, 0.1845, 0.1977], ["C", "2a", 0.3171, 0.8148, 0.0853], ["C", "2a", 0.4003, 0.0633, 0.1574], ["H", "2a", 0.0088, 0.5307, 1.0119], ["H", "2a", 0.0754, 0.4346, 0.3138], ["H", "2a", 0.111, 0.6859, 0.7158], ["H", "2a", 0.1303, 0.4321, 0.8312], ["H", "2a", 0.1182, 0.2127, 0.6681], ["H", "2a", 0.2259, 0.4318, 0.5352], ["H", "2a", 0.2276, 0.5781, 0.3941], ["H", "2a", 0.1989, 0.7328, 0.107], ["H", "2a", 0.2022, 0.2375, 0.0652], ["H", "2a", 0.2685, 0.0674, 0.7407], ["H", "2a", 0.3286, 0.8318, 0.9314], ["H", "2a", 0.329, 0.256, 0.2946], ["H", "2a", 0.3794, 0.173, 0.5645], ["H", "2a", 0.4606, 0.0621, 0.0113], ["H", "2a", 0.4834, 0.7826, 0.1409], ["H", "2a", 0.4501, 0.5601, 0.7468], ["O", "2a", 0.3239, 0.8474, 0.505]], "relaxed_in": "r²SCAN+rVV10", "starting_structure": "a measured one from the Crystallography Open Database"}, "ground_state": {"method": "r²SCAN+rVV10", "program": "dft", "energy_above_hull_meV_per_atom": 94, "magnetic_order": "none"}, "notes_on_the_results": {"notes": ["Without the coupling, neither edge is a threefold level that lies clear of the other bands, so no split-off energy is given.", "Spins at the valence edge: the band's two branches lie within 1 meV of each other. Near the zone-boundary point k = (0.5, 0, −0.5) they have no splitting that is linear in k, or one with a coefficient under 0.05 eV Å.", "Spins at the conduction edge: the band's two branches lie within 1 meV of each other. Near the zone-boundary point k = (0.5, 0, 0) they have no splitting that is linear in k, or one with a coefficient under 0.05 eV Å.", "The remaining notes are on the crystal's structure and ground state.", "Its volume ends 7% smaller than in the measured structure from which it began. The calculation leaves out thermal and zero-point expansion."]}, "run_times": {"this_property": ["r²SCAN single point, 2 runs (54 atoms): 7 s (24 k-points) and 18 s (96 k-points) on 16 vCPUs.", "r²SCAN single point with band energies, 3 runs (54 atoms, 24 k-points): from 16 s (bands at 31 k-points) to 22 s (bands at 10 k-points) on 16 vCPUs, summing to 59 s.", "r²SCAN+SOC single point with band energies (54 atoms, 24 k-points, with a search for the band edges over many further k-points): 1.7 min on 16 vCPUs (AMD EPYC).", "Together these used 49 vCPU-minutes."]}}